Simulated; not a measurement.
{"capacitor": "A film of polar (Pca2₁) HfO₂ (001), 8 cation planes thick, at the polar bulk's lattice, between W(110) electrodes, with 1/2 N added for each outermost cation at the top face", "model": "It's a periodic stack at 0 K, which starts as one domain with abrupt, coherent interfaces, though the search may move their outermost anions. One slab of the electrode joins the film's top to the next image's bottom, which shorts the capacitor. The cell's area is 78.5 Å², each plane has 6 of the film's cations, and the electrodes are strained onto it. Unless a change is named, the film starts stoichiometric, with each face ending in half of a plane of O, one for each outermost cation. Polarisation is counted from the cubic fluorite's, with every O kept between its two planes of cations.", "method": "Plane-wave PAW DFT in VASP 6.6.1 at 520 eV, with 2 irreducible k-points, Gaussian smearing of 0.15 eV and no spin. For each face the learned potential PET-MAD proposed structures, from a basin-hopping search of the registry and the outermost atoms' places, at one orientation of the electrode. Where it found several low ones, they were ranked by three DFT steps each, in a film of 6 cation planes whose middle was held as in the bulk. The whole stack's atoms and its third cell vector were then relaxed in r²SCAN+rVV10, with PET-MAD proposing the steps. Every other method is a single point on that structure. A barrier is the distance from the Fermi level to the film's band edge, extrapolated to its outermost cations along the straight line of the electrostatic potential at its middle's atoms, whose slope is the field. In a polar (001) fluorite that line is fitted with a tail from each face, which falls to 31% a plane, so its field is the one that the middle would have without the faces' distortions. r²SCAN+rVV10's edges are those of a crystal that repeats the film's middle, on a Γ-centred mesh and without spin–orbit coupling. Each other method's edges are those, moved by its difference from r²SCAN+rVV10 in the bulk. r²SCAN+rVV10, PBEsol, LDA and RPBE, whose gaps are too small, are each self-consistent in the whole stack, as is TASK, whose gap is wider. The values with HSE06's edges keep r²SCAN+rVV10's potential and Fermi level in the stack. The polarisation is the Berry phase of the crystal that repeats the middle, and the displacement field adds the electrons' response to the film's field, by PBEsol's optical permittivity. A layer's offset is null where it lacks a fifth or more of the bulk's anions. A contact is a pair within 1.2 times the sum of its covalent radii, and isn't a bond where anions lie between two metals.", "known_errors": "These ideal interfaces miss our marks against measured ones, which are rough, oxidised and full of defects. Our 52 barriers with HSE06's edges are a mean of 0.6 eV (28%) off, counting three that we couldn't calculate as wholly wrong, and their changes between electrodes 0.47 eV (94%), with 71% of signs right. In GaN the Fermi level always came out too near the valence band, by up to 1.2 eV. In our own tests, HSE06 in the whole stack differed from its edges alone by a mean of 0.15 eV, and by up to 0.7 (25%). An electrode twice as thick moved two stacks' barriers by up to 0.07 eV (3%), and Quantum ESPRESSO matched VASP's PBEsol barriers to a mean of 0.01 eV (under 1%). The barriers' changes on switching also miss our mark. Eight are a mean of 0.7 eV (130%) from measured ones, which is worse than guessing no change. SrRuO₃'s screening length on BaTiO₃ is 2.1 and 3.4 times two measured ones. An electrode twice as thick moved two stacks' changes by 0.05 eV (14 and 10%). The four built-in voltages that we checked against measurements were a mean of 1.3 V (about 190%) off, and two had the wrong sign. These energies have no measured values to be checked against. Faces of nearly the same energy can have very different barriers, and the search can miss a lower one. Between HfO₂, Hf₀.₅Zr₀.₅O₂ and ZrO₂ on one electrode, beyond the usual shift between those films, 30% of the barriers differed by over 0.25 eV (14% of their mean), and the worst by 2.5 eV, which can reverse the change on switching. So such a difference may come from the face that was found, and not from the film or electrode.", "numerical_checks": {"polarised_upwards": "The relaxation took 11 DFT points, and left a largest force of 0.030 eV/Å. With the faces' tails fitted, r²SCAN+rVV10's voltage across the film, as the top's barrier less the bottom's, is 0.18 V, where a plain line gives 0.02. A single point with spin ended with no moment over 0.05 µB. A finer k-mesh moves PBEsol's barriers by up to 0.020 eV (0.4% of its gap), and the voltage across the film from 0.189 to 0.169 V (by 11%).", "polarised_downwards": "The relaxation took 7 DFT points, and left a largest force of 0.041 eV/Å. With the faces' tails fitted, r²SCAN+rVV10's voltage across the film, as the top's barrier less the bottom's, is -0.40 V, where a plain line gives -0.18. A single point with spin ended with no moment over 0.05 µB. A finer k-mesh moves PBEsol's barriers by up to 0.024 eV (0.6% of its gap), and the voltage across the film from -0.380 to -0.418 V (by 10%)."}, "the_film's_bulk": {"lattice": "stress-free", "atoms_in_its_cell": 12, "that_cell's_r²SCAN+rVV10_edges_A": [5.221, 5.012, 5.035], "angles_deg": [90.0, 90.0, 90.0], "gaps_eV": {"r²SCAN+rVV10": 4.95, "PBEsol": 4.36, "LDA": 4.28, "RPBE": 4.54, "TASK": 5.82, "HSE06": 6.12}, "the_polar_phase's_r²SCAN+rVV10_polarisation_across_the_film_uC_per_cm2": 54.8, "its_PBEsol_optical_permittivity": 5.0}, "the_electrodes": {"crystal": "bcc W", "face": "W(110)", "r²SCAN+rVV10_bulk_a_b_c_A": [3.153, 3.153, 3.153], "principal_strains_to_fit_the_film_percent": [1.7, -0.1], "atomic_planes": 5, "atoms_in_its_first_plane": {"W": 11}}, "on_switching": {"about": "Each polarity has its own lowest interfaces, so these include any change in their bonding or registry, which a real electrode may not follow. The effective screening length is ε₀ times the barrier's change over the displacement field's, and is negative where that bonding outweighs the imperfect screening.", "the_bottom_electrode": {"electron_barrier_with_the_polarisation_pointing_away_less_towards_it_eV": {"r²SCAN+rVV10": -0.57, "PBEsol": -0.52, "LDA": -0.52, "RPBE": -0.54, "TASK": -0.6, "the_methods_agree_in_sign": "yes", "PBEsol_on_a_finer_k-mesh": -0.52}, "r²SCAN+rVV10_effective_screening_length_A": -0.044}, "the_top_electrode": {"electron_barrier_with_the_polarisation_pointing_away_less_towards_it_eV": {"r²SCAN+rVV10": 0.0, "PBEsol": -0.05, "LDA": -0.04, "RPBE": -0.04, "TASK": 0.03, "the_methods_agree_in_sign": "too close to tell", "PBEsol_on_a_finer_k-mesh": -0.06}, "r²SCAN+rVV10_effective_screening_length_A": 0.0}, "built-in_voltage_as_the_top's_electron_barrier_less_the_bottom's_interpolated_to_no_displacement_field_V": {"r²SCAN+rVV10": -0.1, "PBEsol": -0.09, "LDA": -0.08, "RPBE": -0.09, "TASK": -0.09, "the_methods_agree_in_sign": "yes"}, "mean_of_the_two_electron_barriers_upwards_less_downwards_eV": {"r²SCAN+rVV10": -0.28, "PBEsol": -0.23, "LDA": -0.24, "RPBE": -0.25, "TASK": -0.32, "the_methods_agree_in_sign": "yes"}, "energy_polarised_upwards_less_downwards_J_per_m2": {"r²SCAN+rVV10": 0.04, "PBEsol": 0.04, "LDA": 0.04, "RPBE": 0.07, "the_methods_agree_in_sign": "yes", "PBEsol_on_a_finer_k-mesh": 0.06}, "r²SCAN+rVV10_voltage_on_the_top_electrode_that_would_make_both_equally_stable_to_first_order_V": -0.03}, "what_the_change_does": {"about": "These are against the same capacitor with no change. The changed face was searched afresh, so they include any change in its reconstruction or registry, which can outweigh a small change's own effect. The N comes from N₂ at 0 K, with no zero-point energy or correction of the molecule's binding.", "without_the_change": "It stays polar, with 107% of the bulk's polarisation across its middle.", "polarised_upwards": {"outcome": "It stays polar, with 102% of the bulk's polarisation across its middle.", "shift_of_the_top's_electron_barrier_eV": {"r²SCAN+rVV10": -0.39, "PBEsol": -0.34, "LDA": -0.32, "RPBE": -0.34, "TASK": -0.41, "the_methods_agree_in_sign": "yes"}, "energy_of_the_change_eV_for_each_atom_added": {"r²SCAN+rVV10": -2.19, "PBEsol": -2.08, "LDA": -2.45, "RPBE": -1.4, "the_methods_agree_in_sign": "yes", "PBEsol_on_a_finer_k-mesh": -2.05}}, "polarised_downwards": {"outcome": "It stays polar, with 105% of the bulk's polarisation across its middle.", "shift_of_the_top's_electron_barrier_eV": {"r²SCAN+rVV10": 0.09, "PBEsol": 0.06, "LDA": 0.09, "RPBE": 0.08, "TASK": 0.12, "the_methods_agree_in_sign": "yes"}, "energy_of_the_change_eV_for_each_atom_added": {"r²SCAN+rVV10": -2.26, "PBEsol": -2.15, "LDA": -2.51, "RPBE": -1.51, "the_methods_agree_in_sign": "yes", "PBEsol_on_a_finer_k-mesh": -2.14}}}, "polarised_upwards": {"outcome": "It stays polar, with 102% of the bulk's polarisation across its middle.", "between_the_outermost_cation_planes_A": 17.53, "barriers_at_the_bottom_and_top_eV": {"HSE06's edges on r²SCAN+rVV10's line-up": {"for_electrons": [2.22, 2.4], "for_holes": [3.93, 3.75]}, "r²SCAN+rVV10": {"for_electrons": [1.8, 1.98], "for_holes": [3.18, 3.0]}, "PBEsol": {"for_electrons": [1.53, 1.72], "for_holes": [2.87, 2.68]}, "LDA": {"for_electrons": [1.45, 1.64], "for_holes": [2.86, 2.67]}, "RPBE": {"for_electrons": [1.65, 1.84], "for_holes": [2.92, 2.73]}, "TASK": {"for_electrons": [2.26, 2.45], "for_holes": [3.59, 3.4]}, "PBEsol_on_a_finer_k-mesh": {"for_electrons": [1.55, 1.72], "for_holes": [2.85, 2.68]}}, "upward_field_in_the_film_MV_per_cm": {"r²SCAN+rVV10": 1.0, "PBEsol": 1.1, "LDA": 1.1, "RPBE": 1.1, "TASK": 1.1}, "r²SCAN+rVV10_in_the_middle": {"upward_polarisation_of_its_structure_at_no_field_uC_per_cm2": 55.7, "upward_displacement_field_uC_per_cm2": 56.2, "strain_across_the_film_percent": -0.1}, "r²SCAN+rVV10_cation_planes_from_the_bottom": {"height_A": [0.0, 2.49, 5.02, 7.53, 10.05, 12.56, 15.07, 17.53], "cations'_offset_above_their_layer's_anions_A": [null, 0.28, 0.29, 0.29, 0.3, 0.3, 0.3, null], "that_offset_in_the_bulk_A": [0.29, 0.29, 0.29, 0.29, 0.29, 0.29, 0.29, 0.29], "states_at_the_Fermi_level_per_eV_and_cation": [0.1, 0.0063, 0.00031, 2.1e-05, 2.9e-05, 0.00033, 0.0046, 0.1], "cations'_mean_Bader_charge_e": [2.44, 2.65, 2.65, 2.66, 2.66, 2.66, 2.65, 2.44]}, "r²SCAN+rVV10_interfaces": {"bottom": {"outermost_cations_to_the_electrode's_first_plane_A": 2.79, "that_plane's_buckling_A": 0.24, "outermost_non-metals'_heights_beyond_those_cations_A": {"O": [1.11, 1.18, 1.21, 1.34, 1.36, 1.47]}, "contacts_from_the_film_to_the_electrode": [{"pair": "O–W", "per_nm2": 19.1, "shortest_and_mean_A": [2.06, 2.18]}, {"pair": "Hf–W", "per_nm2": 29.3, "shortest_and_mean_A": [2.92, 3.45]}], "Bader_charge_of_the_electrode's_nearer_half_e_per_nm2": 3.21, "outermost_non-metals'_mean_Bader_charges_e": {"O": -1.25}, "search": "PET-MAD relaxed 192 structures, and DFT tried 4. In J/m² over the chosen one they had 0.00, 0.03, 0.07, 0.11 in r²SCAN+rVV10, roughly, and 0.00, 0.03, 0.05, 0.09 on PET-MAD."}, "top": {"outermost_cations_to_the_electrode's_first_plane_A": 2.69, "that_plane's_buckling_A": 0.44, "outermost_non-metals'_heights_beyond_those_cations_A": {"N": [1.42, 1.42, 1.53], "O": [0.29, 0.47, 0.48, 0.62, 0.77, 0.9]}, "contacts_from_the_film_to_the_electrode": [{"pair": "N–W", "per_nm2": 11.5, "shortest_and_mean_A": [2.01, 2.12]}, {"pair": "O–W", "per_nm2": 10.2, "shortest_and_mean_A": [2.06, 2.23]}, {"pair": "Hf–W", "per_nm2": 29.3, "shortest_and_mean_A": [2.86, 3.35]}], "Bader_charge_of_the_electrode's_nearer_half_e_per_nm2": 4.5, "outermost_non-metals'_mean_Bader_charges_e": {"N": -1.47, "O": -1.26}, "search": "PET-MAD relaxed 192 structures, and DFT tried 4. In J/m² over the chosen one they had 0.00, 0.03, 0.07, 0.11 in r²SCAN+rVV10, roughly, and 0.00, 0.03, 0.04, 0.05 on PET-MAD."}}, "r²SCAN+rVV10_structure": {"formula": "O96Hf48N3W55", "cell_A": [[5.221, 0.0, 0.0], [0.0, 15.035, 0.0], [-1.804, 2.173, 31.845]], "only_these_atoms_are_printed": "those from 0.7 Å inside the outermost cations' planes to 3.7 Å outside", "atoms_x_y_z_A": "W 3.37 13.05 -2.91; W 0.62 14.55 -2.91; W 2.08 6.27 -2.88; W 3.85 10.50 -2.85; W 4.88 4.97 -2.83; W 0.95 11.77 -2.73; W 1.49 9.17 -2.73; W 2.41 3.44 -2.73; W 2.94 0.75 -2.70; W 0.00 2.06 -2.69; W 4.35 7.59 -2.67; O 1.32 4.91 -1.47; O 3.30 9.12 -1.36; O 4.11 3.66 -1.34; O 0.67 13.35 -1.21; O 3.24 14.22 -1.18; O 0.56 8.30 -1.11; Hf 5.00 14.92 -0.06; Hf 2.40 7.61 -0.04; Hf 5.02 9.98 -0.02; Hf 2.38 12.63 -0.02; Hf 2.53 2.51 0.04; Hf 5.06 4.98 0.10; O 0.76 1.58 0.61; O 3.34 5.95 0.69; O 3.34 10.97 0.70; Hf 5.07 2.20 17.31; Hf 0.13 12.61 17.50; Hf 2.60 5.05 17.56; Hf 2.77 10.04 17.57; Hf 0.15 7.66 17.58; Hf 2.58 14.83 17.68; O 2.05 11.91 17.82; O 3.46 6.81 18.01; O 4.71 10.76 18.01; O 0.83 5.84 18.16; O 1.61 1.55 18.30; O 4.28 0.66 18.44; N 1.72 8.60 18.95; N 0.97 13.98 18.95; N 4.78 3.32 19.07; W 2.08 12.51 19.98; W 3.15 7.13 20.03; W 4.43 13.96 20.08; W 4.79 11.10 20.15; W 0.72 5.72 20.21; W 1.26 3.03 20.22; W 4.03 1.68 20.31; W 1.61 0.37 20.31; W 3.60 4.36 20.31; W 0.21 8.42 20.38; W 2.54 9.83 20.43"}}, "polarised_downwards": {"outcome": "It stays polar, with 105% of the bulk's polarisation across its middle.", "between_the_outermost_cation_planes_A": 17.54, "barriers_at_the_bottom_and_top_eV": {"HSE06's edges on r²SCAN+rVV10's line-up": {"for_electrons": [2.79, 2.39], "for_holes": [3.37, 3.76]}, "r²SCAN+rVV10": {"for_electrons": [2.37, 1.97], "for_holes": [2.62, 3.01]}, "PBEsol": {"for_electrons": [2.05, 1.67], "for_holes": [2.36, 2.74]}, "LDA": {"for_electrons": [1.97, 1.6], "for_holes": [2.35, 2.71]}, "RPBE": {"for_electrons": [2.19, 1.8], "for_holes": [2.39, 2.78]}, "TASK": {"for_electrons": [2.86, 2.48], "for_holes": [2.99, 3.38]}, "PBEsol_on_a_finer_k-mesh": {"for_electrons": [2.07, 1.65], "for_holes": [2.33, 2.75]}}, "upward_field_in_the_film_MV_per_cm": {"r²SCAN+rVV10": -2.3, "PBEsol": -2.2, "LDA": -2.1, "RPBE": -2.2, "TASK": -2.2}, "r²SCAN+rVV10_in_the_middle": {"upward_polarisation_of_its_structure_at_no_field_uC_per_cm2": -57.6, "upward_displacement_field_uC_per_cm2": -58.6, "strain_across_the_film_percent": -0.2}, "r²SCAN+rVV10_cation_planes_from_the_bottom": {"height_A": [0.0, 2.48, 4.98, 7.49, 10.01, 12.52, 15.04, 17.54], "cations'_offset_above_their_layer's_anions_A": [null, -0.31, -0.31, -0.3, -0.3, -0.3, -0.28, null], "that_offset_in_the_bulk_A": [-0.29, -0.29, -0.29, -0.29, -0.29, -0.29, -0.29, -0.29], "states_at_the_Fermi_level_per_eV_and_cation": [0.24, 0.0085, 0.00065, 5.2e-05, 1.5e-05, 0.00016, 0.0039, 0.069], "cations'_mean_Bader_charge_e": [2.29, 2.65, 2.66, 2.66, 2.65, 2.65, 2.65, 2.54]}, "r²SCAN+rVV10_interfaces": {"bottom": {"outermost_cations_to_the_electrode's_first_plane_A": 2.55, "that_plane's_buckling_A": 0.34, "outermost_non-metals'_heights_beyond_those_cations_A": {"O": [0.29, 0.32, 0.43, 0.46, 0.51, 0.87]}, "contacts_from_the_film_to_the_electrode": [{"pair": "O–W", "per_nm2": 8.9, "shortest_and_mean_A": [2.02, 2.1]}, {"pair": "Hf–W", "per_nm2": 30.6, "shortest_and_mean_A": [2.82, 3.27]}], "Bader_charge_of_the_electrode's_nearer_half_e_per_nm2": -0.12, "outermost_non-metals'_mean_Bader_charges_e": {"O": -1.26}, "search": "PET-MAD relaxed 192 structures, and DFT tried 4. In J/m² over the chosen one they had 0.00, 0.09, 0.09, 0.14 in r²SCAN+rVV10, roughly, and 0.00, 0.10, 0.14, 0.21 on PET-MAD."}, "top": {"outermost_cations_to_the_electrode's_first_plane_A": 2.94, "that_plane's_buckling_A": 0.16, "outermost_non-metals'_heights_beyond_those_cations_A": {"N": [1.61, 1.72, 1.77], "O": [1.22, 1.24, 1.27, 1.53, 1.59, 1.6]}, "contacts_from_the_film_to_the_electrode": [{"pair": "N–W", "per_nm2": 11.5, "shortest_and_mean_A": [1.99, 2.08]}, {"pair": "O–W", "per_nm2": 19.1, "shortest_and_mean_A": [2.05, 2.18]}, {"pair": "Hf–W", "per_nm2": 26.7, "shortest_and_mean_A": [2.98, 3.54]}], "Bader_charge_of_the_electrode's_nearer_half_e_per_nm2": 7.59, "outermost_non-metals'_mean_Bader_charges_e": {"N": -1.4, "O": -1.23}, "search": "PET-MAD relaxed 192 structures, and DFT tried 4. In J/m² over the chosen one they had 0.00, 0.18, 0.07, 0.11 in r²SCAN+rVV10, roughly, and 0.00, 0.05, 0.11, 0.15 on PET-MAD."}}, "r²SCAN+rVV10_structure": {"formula": "O96Hf48N3W55", "cell_A": [[5.221, 0.0, 0.0], [0.0, 15.035, 0.0], [1.311, 2.441, 31.894]], "only_these_atoms_are_printed": "those from 0.7 Å inside the outermost cations' planes to 3.7 Å outside", "atoms_x_y_z_A": "W 4.93 1.93 -2.74; W 2.61 0.60 -2.72; W 1.54 6.06 -2.60; W 0.77 11.52 -2.59; W 3.66 10.16 -2.58; W 3.86 7.41 -2.57; W 1.14 8.79 -2.57; W 2.00 3.28 -2.48; W 4.46 4.72 -2.43; W 0.33 14.33 -2.40; W 3.08 12.85 -2.40; O 3.71 8.78 -0.87; O 1.08 8.87 -0.51; O 1.86 3.26 -0.46; O 4.40 4.37 -0.43; O 0.48 14.31 -0.32; O 3.11 13.08 -0.29; Hf 2.40 10.27 -0.06; Hf 5.10 7.38 -0.02; Hf 5.04 12.43 0.00; Hf 2.51 5.12 0.02; Hf 5.18 2.55 0.03; Hf 2.44 14.97 0.04; O 1.84 4.07 16.92; Hf 2.81 12.56 17.29; Hf 0.20 0.18 17.53; Hf 0.24 9.94 17.53; Hf 2.80 2.39 17.58; Hf 0.12 5.04 17.59; Hf 2.70 7.45 17.69; O 1.89 0.89 18.75; O 4.39 6.54 18.78; O 4.43 1.59 18.81; O 1.69 5.80 19.07; O 3.69 9.91 19.12; O 0.74 11.28 19.14; N 1.18 8.56 19.14; N 3.14 12.75 19.26; N 0.31 14.09 19.30; W 2.04 14.14 20.40; W 4.05 3.06 20.40; W 0.47 7.13 20.41; W 3.42 5.71 20.42; W 2.47 11.29 20.48; W 4.84 12.65 20.49; W 0.05 9.84 20.50; W 1.10 4.37 20.54; W 1.67 1.85 20.55; W 4.47 0.35 20.55; W 2.80 8.60 20.55"}}, "run_times": ["r²SCAN+rVV10 relaxation of the film's bulk crystal in VASP (12 atoms): 678 s on 32 vCPUs (AMD EPYC).", "r²SCAN+rVV10, PBEsol, LDA, RPBE, TASK band edges of the film's bulk crystal in VASP (12 atoms): 100 s on 32 vCPUs (AMD EPYC).", "HSE06 band edges of the film's bulk crystal in VASP (12 atoms): 1,671 s on 32 vCPUs (AMD EPYC).", "r²SCAN+rVV10 Berry phases and PBEsol optical permittivity of the film's bulk crystal in VASP (12 atoms): 1,045 s on 32 vCPUs (AMD EPYC).", "r²SCAN+rVV10 relaxation of an electrode's bulk crystal in VASP (2 atoms): 181 s on 16 vCPUs (AMD EPYC).", "r²SCAN+rVV10 relaxation and single points of a molecule in VASP (2 atoms): 178 s on 16 vCPUs (AMD EPYC).", "search for an interface's structure with the learned potential PET-MAD, 4 runs (127 to 130 atoms): 620 to 821 s each on 32 vCPUs (AMD EPYC, Intel Xeon).", "first relaxation of a capacitor with the learned potential PET-MAD, 18 runs (163 to 202 atoms): 16 to 71 s each on 8 vCPUs (AMD EPYC, Intel Xeon).", "r²SCAN+rVV10 relaxation of a capacitor in VASP, with steps from PET-MAD, 19 runs (163 to 202 atoms): 1,490 to 6,395 s each on 32 vCPUs (AMD EPYC, Intel Xeon).", "r²SCAN+rVV10 single point of a capacitor in VASP, with Bader charges by critic2, 3 runs (199 to 202 atoms): 872 to 2,141 s each on 32 vCPUs (AMD EPYC, Intel Xeon).", "PBEsol, LDA, RPBE single points of a capacitor in VASP, 3 runs (199 to 202 atoms): 1,199 to 1,802 s each on 32 vCPUs (AMD EPYC, Intel Xeon).", "PBEsol single point of a capacitor in VASP, 3 runs (199 to 202 atoms): 1,199 to 1,862 s each on 32 vCPUs (AMD EPYC, Intel Xeon).", "r²SCAN+rVV10 single point of a capacitor with spin in VASP, 3 runs (199 to 202 atoms): 3,045 to 3,858 s each on 32 vCPUs (AMD EPYC).", "TASK single point of a capacitor in VASP, 3 runs (199 to 202 atoms): 1,234 to 1,848 s each on 32 vCPUs (AMD EPYC, Intel Xeon).", "r²SCAN+rVV10 band edges and Berry phase of a crystal that repeats the film's middle in VASP, 3 runs (12 atoms): 71 to 91 s each on 32 vCPUs (AMD EPYC, Intel Xeon)."]}